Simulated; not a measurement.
{"formula": "NiRuTeO6", "space_group": "P-31c", "property": "magnetocrystalline anisotropy and orbital moments", "method": {"name": "r²SCAN with spin–orbit coupling, by second variation with a local stand-in for r²SCAN's exchange–correlation kernel in the spins' response", "program": "dft", "known_error": "On 20 ferromagnetic metals in our tests, given their measured structures and orders, it had the measured easy direction for 15 and the anisotropy constant within a factor of two for 10, but another order can reverse its sign."}, "notes": ["The finest k-mesh has 2,560 points, with 115 empty bands and a smearing of 0.1 eV.", "In the calculated order, spins are opposed in all of the Ni–Ru pairs at 3.67 Å and in none of the Ni–Ni pairs at 4.37 Å. The real crystal's pattern can be another.", "The remaining notes are on the crystal's structure and ground state.", "The magnetic orders were compared without spin–orbit coupling, which is strong on Ru, and can change which is lowest.", "r²SCAN+U can choose the wrong magnetic order, or give one to a crystal that really has none."], "caution": "The crystal's structure or ground state is in some doubt; see the notes after the results.", "values": {"anisotropy_constant_MJ_per_m3": null}, "structure": {"cell": {"a": 5.115, "c": 8.743}, "sites": [["Ni", "2b", 0, 0, 0], ["Ru", "2c", "1/3", "2/3", 0.25], ["Te", "2d", "2/3", "1/3", 0.25], ["O", "12i", 0.0032, 0.3498, 0.6309]], "relaxed_in": "r²SCAN+U (U = 2.4 eV on Ni)", "starting_structure": "a calculated one from the Alexandria database"}, "ground_state": {"method": "r²SCAN+U", "program": "dft", "energy_above_hull_meV_per_atom": 73, "magnetic_order": "ferrimagnetic"}, "notes_on_the_results": {"notes": ["None of the figures below is given as a value, since it is an oxide or a halide that comes out as a metal, which is often false and then spoils the anisotropy.", "Spin–orbit coupling is added to the collinear state by second variation. In r²SCAN the spin moments within atomic spheres are Ni 1.66, Ru −1.10, O −0.04 μB. This calculation leaves out the U, so its moments and gap differ from the ground state's. The magnetic atoms are taken to be those of Ni and Ru.", "The spins come out lying in the plane at right angles to c. Along c they cost 0.217 meV per magnetic atom more, so K = −0.70 MJ/m³, to within about 0.04 from the k-points and their smearing.", "Orbital moments within atomic spheres, in second variation, with the spins along c and then along [1 −1 0], and positive where parallel to the atom's spin: Ni 0.085 and 0.085; Ru 0.032 and 0.076; Te 0.002 and 0.001; O 0.002 and 0.002 μB.", "The remaining notes are on the crystal's structure and ground state.", "The Ru ions lie on a symmetry axis and, by a rough count from the net moment, may have their d level partly filled, and no run started from a Jahn–Teller distortion that alternates from ion to ion. So r²SCAN+U could have missed a gap that needs such a distortion, or an order of the orbitals or charges.", "The crystal comes out as a metal with its U, which suits insulators: a U favours moments, and an order of charges or orbitals that would open a gap can be missed."]}, "run_times": {"this_property": ["r²SCAN single point with force-theorem magnetic anisotropy, 2 runs (18 atoms, 320 k-points, spin-polarised): 54 s and 2.3 min (2,560-point k-mesh for the non-self-consistent bands) on 16 vCPUs (AMD EPYC).", "pymatgen, Ewald sums of magnetic dipoles: 1 s on 4 vCPUs (AMD EPYC).", "Together these used 51 vCPU-minutes."]}}